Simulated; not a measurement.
{"formula": "Zr3Pd2N", "space_group": "Cmmm", "property": "electric field gradients and quadrupole couplings", "method": {"name": "r²SCAN", "program": "dft", "known_error": "In our tests on 74 crystals, 83 quadrupole couplings of various elements lay typically 10% from the measured ones, and within 25% four times in five, though small ones can be far off."}, "notes": ["The gradients are for atoms at rest. Vzz is the tensor's principal value of largest size. A coupling is the size of eQVzz/h, for the isotope's tabulated quadrupole moment Q (Stone, IAEA, INDC(NDS)-0833, 2021). A site's number counts its element's sites in the structure's order."], "caution": "Some of these results are doubtful; see the notes after them.", "structure": {"cell": {"a": 4.595, "b": 13.205, "c": 3.281}, "sites": [["Zr", "2a", 0, 0, 0], ["Zr", "4j", 0, 0.3785, 0.5], ["Pd", "4i", 0, 0.1968, 0], ["N", "2b", 0.5, 0, 0]], "relaxed_in": "r²SCAN", "starting_structure": "a calculated one from the Alexandria database"}, "values": {"sites": {"Zr1": {"Vzz_1e21_V_per_m2": -8.97, "asymmetry": 0.95, "isotope": "91Zr", "quadrupole_coupling_size_MHz": 38.2, "highest_NQR_line_MHz": 10.2}, "Zr2": {"Vzz_1e21_V_per_m2": 5.87, "asymmetry": 0.29, "isotope": "91Zr", "quadrupole_coupling_size_MHz": 25.0, "highest_NQR_line_MHz": 7.37}, "Pd": {"Vzz_1e21_V_per_m2": null}, "N": {"Vzz_1e21_V_per_m2": 1.45, "asymmetry": 0.76, "Vzz_axis": "along c", "isotope": "14N", "quadrupole_coupling_size_MHz": 0.715, "highest_NQR_line_MHz": 0.671}}}, "ground_state": {"method": "r²SCAN", "program": "dft", "energy_above_hull_meV_per_atom": 93, "magnetic_order": "none"}, "notes_on_the_results": {"notes": ["In 10²¹ V/m², Vzz comes out as +10.9 (asymmetry 0.88) at Pd. That isn't given as a value, since it's what is left of large parts that cancel, on which our codes have disagreed.", "By Löwdin's projections, N's p orbital along the axis of Vzz holds 1.37 electrons, and the two across it 1.42 each on average. These counts move charge from anions to cations, so they compare only between sites with like neighbours, and to about 0.03 electron. In our tests an imbalance of under 0.2 electron followed the gradient poorly.", "At Zr1 and Zr2, a coarser mesh of k-points may change the gradient by up to a quarter, or by 0.04 × 10²¹ V/m² where it is small.", "Where the asymmetry is near 1, Vzz's sign and axis say little."]}, "run_times": {"this_property": ["r²SCAN single point with electric field gradients (6 atoms, 4,000 k-points): 15 s on 16 vCPUs (AMD EPYC).", "r²SCAN single point with electric field gradients (6 atoms, 1,920 k-points): 38 s on 4 vCPUs (Intel Xeon).", "r²SCAN single point (6 atoms, 864 k-points): 24 s on 4 vCPUs (Intel Xeon).", "Together these used 8.1 vCPU-minutes."]}}